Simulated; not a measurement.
{"formula": "RhSe2", "space_group": "Pa-3", "property": "each d shell's own U and V, and the gap and moments with them", "method": {"name": "linear response for U and V, starting from the crystal as relaxed in r²SCAN", "program": "dft", "settings": {"element": "Rh"}, "run_in": "PBEsol+U+V", "as_run": ["The DFT code calculated U and V by linear response in PBEsol, without spin and with no atom moved, and repeated that until they were self-consistent."], "by_quantity": ["band gap: PBEsol with its own U and V"], "in_general": "U, the repulsion within a d shell, and V, that with the ligands' p shells, come from their occupations' response to shifted levels, self-consistently in PBEsol, on the ground state's structure and magnetic order. A U belongs to its functional and orbitals, here the 2+ ions'. Gaps missed measured ones by 0.7 eV on average. A 3d oxide's valence top can be falsely O p, as in LiCoO₂. The DFT code calculates the states, their responses and each U and V. Our own scripts take means, gaps and orbitals' shares from its outputs, and the middle of any V that it gives only as a range.", "caveats": ["U and V are calculated, but the orbitals on which they act were chosen here partly for giving gaps nearer to some measured ones, perhaps including this crystal's."]}, "notes": ["The DFT code calculated U and V by linear response in PBEsol, without spin and with no atom moved, and repeated that until they were self-consistent."], "structure": {"cell": {"a": 6.049}, "sites": [["Rh", "4a", 0, 0, 0], ["Se", "8c", 0.3778, 0.3778, 0.3778]], "relaxed_in": "r²SCAN", "starting_structure": "a calculated one from the Materials Project"}, "values": {"mean_U_by_linear_response_in_eV": 6.56, "mean_V_to_the_ligands_by_linear_response_in_eV": 0.74, "band_gap_by_PBEsol+U+V_in_eV": 0, "largest_moment_of_an_atom_by_PBEsol+U+V_in_μB": 0, "d_share_of_the_valence-band_top_by_PBEsol+U+V_in_%": null}, "notes_on_the_results": {"notes": ["U: Rh 6.56 eV. V: Rh–Se 0.74 eV at 2.51 Å.", "Raising the d levels of one Rh atom drives electrons out of its shell at 0.603 per eV with the potential held, and at 0.132 once the other electrons have responded. U is roughly the difference of those two rates' reciprocals.", "Occupations of the natural d orbitals, out of 1: Rh, 8.10 electrons, 0.94 × 3, 0.61 × 2 of each spin.", "Band gap: U and V, the same U alone and plain PBEsol all give none.", "Within 0.3 eV of the Fermi level the states are 52% Se p and 37% Rh d. Here d is counted on the 2+ ions' orbitals.", "The run has no spin, as the ground state has no moments, so its U can't open a Mott gap."]}, "run_times": {"this_calculation": ["PBEsol+U+V self-consistent Hubbard parameters by DFPT with ground states and bands (12 atoms, 4×4×4 k-mesh, 4-point q-mesh): 4.0 min on 32 vCPUs (Intel Xeon)."]}}